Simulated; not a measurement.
{"formula": "Sr4PtIn", "space_group": "C2/c", "property": "orbital make-up of the electronic states", "method": {"name": "r²SCAN, with Löwdin's projections of the states", "program": "our DFT code", "known_error": "In our tests on 61 crystals, our DFT code and VASP agreed within 0.05 eV on a centre and 1 point on a share nine times in ten, but another choice of orbitals often changes a share by 10 to 60% of itself, and typically moves a centre by 0.1 eV, or by 0.3 for an early metal's d and 0.7 for a metal's p."}, "notes": ["Our DFT code projects the states on free atoms' orbitals, made orthogonal by Löwdin's method, and our own script averages over energy, so counts and shares are approximate.", "A shell's centre is the mean energy of the middle 80% of its filled states, over all its element's atoms, and its marks are the means around their 10% and 90% points. Its count includes its share of the bonds, so a formally empty shell has one too.", "Energies are from the Fermi level, and states are counted down to −12 eV, or −17 for In 5s and In 5p. A shell may have gaps between its marks, so its centre is a mean and needn't be a level. Weight in a distant band can pull a mark far out, and the centre too.", "Densities of states are of both spins, and are converged to about 5%, except beside narrow peaks and in dips. Those at the Fermi level are averaged over about 0.1 eV, so beside a steep edge they take in its tail.", "The rest of the states lies in shells that aren't named, such as most elements' outer s, or in no orbital, as between the atoms. Most metals' empty p shells aren't projected on, so their neighbours' counts and shares take in part of that weight.", "The empty d shell of Sr is projected on for the shares, and not for the counts.", "The d shell of Sr is wide enough to take in part of the neighbours' states, so its weight at the Fermi level can be too high.", "These states are calculated without spin–orbit coupling, which would split In 5p and Pt 5d."], "structure": {"cell": {"a": 9.284, "b": 14.068, "c": 7.102, "beta": 105.44}, "sites": [["Sr", "8f", 0.1066, 0.1641, 0.035], ["Sr", "8f", 0.2088, 0.4255, 0.4179], ["Pt", "4e", 0, 0.0022, 0.25], ["In", "4e", 0, 0.6363, 0.25]], "relaxed_in": "r²SCAN", "starting_structure": "a calculated one from the Alexandria database"}, "values": {"filled_shells": {"Pt 5d": {"electrons_per_atom": 9.6, "centre_eV": -3.05, "lower_mark_eV": -3.3, "upper_mark_eV": -2.4}, "In 5s": {"electrons_per_atom": 1.7, "centre_eV": -5.18, "lower_mark_eV": -5.6, "upper_mark_eV": -3.1}, "In 5p": {"electrons_per_atom": 3.5, "centre_eV": -1.01, "lower_mark_eV": -1.9, "upper_mark_eV": -0.3}}, "states_at_the_fermi_level_per_eV_per_atom": 0.68, "mean_states_per_eV_per_atom_in_ranges_from_the_fermi_level": {"−1.5 to 0 eV": 0.58, "−0.3 to 0 eV": 0.52, "0 to 0.3 eV": 0.86, "0 to 1.5 eV": 0.86}, "shares_at_the_fermi_level_percent": {"Sr 4d": 60, "In 5p": 16, "Pt 5d": 2, "In 5s": 1, "the rest": 21}, "states_at_the_fermi_level_per_eV_per_atom_of_its_element": {"Sr 4d": 0.62, "Pt 5d": 0.09, "In 5s": 0.03, "In 5p": 0.67}}, "ground_state": {"method": "r²SCAN", "program": "our DFT code", "energy_above_hull_meV_per_atom": 70, "magnetic_order": "none"}, "notes_on_the_results": {"notes": ["Within 1.5 eV of the Fermi level the density of states, per eV and atom and averaged over about 0.1 eV, is highest (1.00) at +0.40 eV. Within 1.5 eV of the Fermi level it is lowest (0.40) at −0.25 eV."]}, "run_times": {"this_property": ["Our DFT code, r²SCAN single point with density of states, 2 runs (12 atoms, 5×5×5 k-mesh, 810-point k-mesh for the density of states): 93 s to 2.0 min each on 16 vCPUs (Intel Xeon).", "Of these, the runs added for the analysis of the shells (methods run: r²SCAN) used 32 vCPU-minutes.", "Of these, the runs added for the analysis of the Fermi level (methods run: r²SCAN) used 25 vCPU-minutes.", "A calculation may also rest on runs that weren't added for it."]}}